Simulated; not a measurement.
{"subject": "Diffusion of one Nb adatom on Pd(111)", "series": ["Adatoms on Pd(111), in which the adatom changes", "Nb adatoms on metals' close-packed faces, in which the substrate's metal changes"], "substrate": "The cell has Pd₆₄ and one adatom, in 10.96 × 10.96 Å at 60°, and is 22.1 Å high. It was cut from the fcc crystal (a = 3.875 Å in PBEsol), with close-packed rows along x, and its lowest 32 atoms are held. The clean slab was relaxed in each semilocal method, also from one random shake, which found nothing lower by over 0.02 eV. No other reconstruction was tried, whatever the real face does.", "method": {"PBEsol": "Plane-wave PAW in the DFT code, with a cutoff of 420 eV (the middle of a smooth one), 3 × 3 k-points centred on Γ, Gaussian smearing of 0.15 eV extrapolated to zero, and a dipole correction. Sites and saddles were run without spin, unless a test of each found a lower magnetic state. Each site and saddle is converged to 0.03 eV/Å on DFT's own forces, and each saddle's DFT curvature along its path is negative or nearly zero, unless a doubt says otherwise. Forces had an SCF tolerance of 1e-6 eV an atom, which is looser than the default. Each energy had the default, and the program's search for lower electronic states. In a magnetic slab that search keeps the order of the slab's moments.", "r²SCAN+rVV10": "Converged in the same way at its own lattice constant (+0.4%), with a cutoff of 450 eV. Its points began at PBEsol's, and it had no search of its own for other sites or paths.", "RPBE": "Converged in the same way at its own lattice constant (+2.7%), with a cutoff of 420 eV. Its points began at PBEsol's, and it had no search of its own for other sites or paths.", "search": "The learned potential PET-MAD-S v1.6.0 and then PET-OMAD-S v1.0.0, corrected to this case's 14 PBEsol points, proposed the structures. From 6 unlike places it found 2 sites and traced 2 paths between sites, and 4 exchanges with one surface atom, of which DFT followed the lowest if it came within about 0.6 eV of the hops. Every energy here is DFT's, but which sites a saddle joins, and the stability of each point in other directions, rest on that corrected potential. An exchange that DFT didn't follow can still end far below the adatom's lowest site.", "left_out": "The energies have no zero-point or thermal part, and no spin–orbit coupling. The cell is neutral, and the surface has no defects but those named."}, "known_errors": ["Against 87 measured barriers on flat faces, mostly of metals, r²SCAN+rVV10's median error is 26% (0.08 eV), more often too high than too low, which misses our mark of 20%. Between cases that share an adatom or a substrate and differ by over 0.1 eV, it has the right order in 169 of 186 pairs, with a mean error of 47% of the mean difference. The measurements have errors too, and those of different laboratories sometimes differ severalfold. On the 67 that all three have, the median errors are 25% in r²SCAN+rVV10, 26% in PBEsol and 19% in RPBE.", "Against 26 measured adsorption energies of metal atoms, nearly all on metals, r²SCAN+rVV10's median error is 26% (0.53 eV; always guessing the measured median gives 15%), and it binds too strongly in 21. That misses our mark of 10%.", "A harder search from other starts, begun on another potential, was made for 24 random cases of this sort. It changed none of 31 barriers by over 0.03 eV, and 2 more had a value in only one of the searches. Rearranged structures are only met by chance, and it met one over 0.1 eV below the usual search's lowest in 1 of those cases. In one its lowest site was 1.6 eV (20%) higher.", "In 15 random cases on flat metals, two more layers with a finer k-mesh and more vacuum changed barriers by a mean of 0.01 eV (2% of their mean size) and at most 0.03 eV, and adsorption energies by a mean of 0.04 eV (1% or less of their mean size) and at most 0.14 eV. In 1 case the larger cell gave no barrier. In one more the two cells' lowest sites were unlike structures, 2.8 eV apart.", "In 11 random cases on flat metals, a wider cell changed barriers by a mean of 0.01 eV (3% of their mean size) and at most 0.07 eV, and adsorption energies by a mean of 0.04 eV (1% of their mean size) and at most 0.11 eV. In one more the two cells' lowest sites were unlike structures, 1.1 eV apart."], "meanings": "An adsorption energy is from the clean slab and the free atom, and is negative where the atom binds. A barrier for hopping is the highest saddle on the lowest route that was found from the adatom's lowest site to a copy of it, less that site's energy. A structure counts as rearranged, and not as a site, if an atom of the slab has left its place, or if the adatom lies over 2 Å below where it would touch the slab from above (by covalent radii).", "doubts": ["Some of these results are doubtful; see the notes after them."], "energies_eV": {"barrier for hopping, in the easiest direction": {"PBEsol": 0.106, "r²SCAN+rVV10": 0.086, "RPBE": 0.067}, "adsorption energy": {"PBEsol": -7.08, "r²SCAN+rVV10": -5.998, "RPBE": -5.647}}, "agreement_between_methods": ["The barrier for hopping spans 0.039 eV among these 3 methods, or 45% of their mean size.", "The adsorption energy spans 1.433 eV among these 3 methods, or 23% of their mean size.", "They agree on the sign of each energy that more than one of them gives."], "rates_per_second": {"about": "At 25, 100, 250 and 400 °C, for crossing one copy of that saddle from the site that its barrier counts from, by transition-state theory with no tunnelling or recrossing. Every method takes PBEsol's prefactors, which treat the adatom alone, on a held slab, as a quantum harmonic oscillator. The prefactors haven't been checked against measurements, and an error of 0.1 eV in a barrier changes a rate 49-fold at 25 °C and 5.6-fold at 400 °C.", "hopping, in the easiest direction": {"prefactor": "3.9e12, 3.9e12, 3.9e12, 3.9e12 (from vibrations of 4.6, 4.6 and 6.9 THz at the site, and 5.5 and 6.8 THz across the saddle)", "note": "The barrier is under 3 kT from 25 °C in RPBE, and from 100 °C in r²SCAN+rVV10, and from 250 °C in PBEsol. The motion is then no longer by separate hops, and the rate is only a scale.", "PBEsol": "6.3e10, 1.4e11, 3.7e11, 6.2e11", "r²SCAN+rVV10": "1.4e11, 2.7e11, 5.7e11, 8.8e11", "RPBE": "2.9e11, 4.8e11, 8.8e11, 1.2e12", "fastest_over_slowest": "4.6, 3.4, 2.4, 2"}}, "routes_in_PBEsol": {"barrier for hopping, in the easiest direction": "Routes of this height span the whole plane. On the corrected potential one of them has 2 moves, of 1.6 and 1.6 Å, and advances by (-1.4, 2.4) Å."}, "sites_and_saddles_in_PBEsol": {"lowest site": {"place": "an hcp hollow (above an atom of the second layer)", "nearest_neighbours_A": "3 Pd at 2.30", "height_over_the_clean_slab's_outermost_atom_A": 1.52, "most_displaced_atom_of_the_slab": "Pd, by 0.18 Å", "adatom's_Bader_charge_e": 1.16, "adatom's_Hirshfeld_moment_muB": 0.0, "change_in_the_work_function_eV": -0.95, "atoms_around_the_adatom_A": "Nb 0.00 0.00 0.00; Pd -1.52 0.88 -1.49; Pd 1.52 0.88 -1.49; Pd 0.00 -1.76 -1.49; Pd -2.73 -1.58 -1.47; Pd 0.00 3.16 -1.47; Pd 2.74 -1.58 -1.47; Pd 0.00 0.00 -3.69"}, "saddle of the hop": {"energy_over_the_lowest_site_eV": 0.106, "place": "0.3 Å from a bridge", "nearest_neighbours_A": "2 Pd at 2.27, 1 Pd at 2.43", "height_over_the_clean_slab's_outermost_atom_A": 1.52, "most_displaced_atom_of_the_slab": "Pd, by 0.25 Å", "adatom's_Bader_charge_e": 1.16, "adatom's_Hirshfeld_moment_muB": 0.0, "change_in_the_work_function_eV": -0.91, "adatom's_rough_share_of_the_motion_along_the_path": 0.66, "atoms_around_the_adatom_A": "Nb 0.00 0.00 0.00; Pd 1.62 -0.36 -1.56; Pd -1.62 -0.36 -1.56; Pd 0.00 2.03 -1.33; Pd 0.00 -2.58 -1.35; Pd 2.78 2.07 -1.49; Pd -2.78 2.07 -1.49; Pd 0.00 -1.11 -3.70; Pd -1.37 1.26 -3.74; Pd 1.37 1.26 -3.74; Pd 2.78 -2.73 -1.51; Pd -2.78 -2.73 -1.51"}, "other site 1": {"energy_over_the_lowest_site_eV": 0.057, "place": "an fcc hollow (above no atom of the second layer)", "nearest_neighbours_A": "3 Pd at 2.30", "height_over_the_clean_slab's_outermost_atom_A": 1.53, "most_displaced_atom_of_the_slab": "Pd, by 0.18 Å", "adatom's_Bader_charge_e": 1.16, "adatom's_Hirshfeld_moment_muB": 0.0, "change_in_the_work_function_eV": -0.92, "atoms_around_the_adatom_A": "Nb 0.00 0.00 0.00; Pd -1.52 -0.88 -1.48; Pd 0.00 1.76 -1.48; Pd 1.52 -0.88 -1.48; Pd -2.74 1.58 -1.49; Pd 0.00 -3.16 -1.49; Pd 2.74 1.58 -1.49; Pd -1.36 0.79 -3.73; Pd 0.00 -1.57 -3.73; Pd 1.37 0.79 -3.73"}}, "clean_surface": {"work_function_eV": {"PBEsol": 5.4, "r²SCAN+rVV10": 5.29, "RPBE": 5.04}, "top_layer's_d_band_centre_from_the_Fermi_level_eV": {"PBEsol": {"Pd": -1.79}}, "largest_Hirshfeld_moment_of_an_atom_muB": {"PBEsol": 0.0, "r²SCAN+rVV10": 0.5, "RPBE": 0.41}}, "free_atom": {"moment_muB": {"PBEsol": 5.0, "r²SCAN+rVV10": 5.0, "RPBE": 5.0}, "has_fractional_occupations_in": ["PBEsol"]}, "notes_on_the_results": {"doubts": ["For the lowest site, saddle of the hop and other site 1, the program warned in RPBE that it couldn't confirm the electronic state as the lowest.", "The clean slab is magnetic in r²SCAN+rVV10 (up to 0.50 μB on an atom) and RPBE (up to 0.41 μB on an atom), but not in PBEsol. That magnetism may be an error of the functional, which its values then carry."]}, "run_times": ["r²SCAN+rVV10 relaxation of a bulk metal in the DFT code (1 atoms): 9 s on 8 vCPUs (AMD EPYC).", "r²SCAN+rVV10 relaxation of a clean slab (64 atoms): 696 s on 16 vCPUs (AMD EPYC).", "PBEsol relaxation of a bulk metal in the DFT code (1 atoms): 7 s on 8 vCPUs (AMD EPYC).", "PBEsol relaxation of a clean slab, 2 runs (64 atoms): 76 to 222 s each on 16 vCPUs (AMD EPYC).", "search for sites and paths on the learned potential PET-MAD-S v1.6.0 (65 atoms): 267 s on 8 vCPUs (AMD EPYC).", "PBEsol single points that steer the search in the DFT code, 4 runs (65 atoms): 14 to 24 s each on one H100.", "search for sites and paths on the learned potential PET-OMAD-S v1.0.0, corrected to the DFT points so far, 4 runs (65 atoms): 72 to 250 s each on 8 vCPUs (AMD EPYC).", "PBEsol points that settle a minimum, and its search for lower states, in the DFT code, 2 runs (65 atoms): 31 to 35 s each on one H100.", "PBEsol points that settle a saddle, and its search for lower states, in the DFT code (65 atoms): 36 s on one H100.", "PBEsol single point of a clean slab, with the search for lower states, in the DFT code (64 atoms): 229 s on 16 vCPUs (AMD EPYC).", "PBEsol states of a free atom in the DFT code (1 atoms): 28 s on 8 vCPUs (AMD EPYC).", "PBEsol single points for the adatom's vibrations in the DFT code, 2 runs (65 atoms): 18 s each on one H100.", "r²SCAN+rVV10 single point of a clean slab, with the search for lower states, in the DFT code (64 atoms): 250 s on 16 vCPUs (AMD EPYC).", "r²SCAN+rVV10 states of a free atom in the DFT code (1 atoms): 89 s on 8 vCPUs (AMD EPYC).", "r²SCAN+rVV10 points that settle a minimum, and its search for lower states, in the DFT code, 2 runs (65 atoms): 40 to 46 s each on one H100.", "r²SCAN+rVV10 points that settle a saddle, and its search for lower states, in the DFT code (65 atoms): 43 s on one H100.", "RPBE relaxation of a bulk metal in the DFT code (1 atoms): 12 s on 8 vCPUs (AMD EPYC).", "RPBE relaxation of a clean slab, 2 runs (64 atoms): 30 to 203 s each on 16 vCPUs (AMD EPYC).", "RPBE single point of a clean slab, with the search for lower states, in the DFT code (64 atoms): 193 s on 16 vCPUs (AMD EPYC).", "RPBE states of a free atom in the DFT code (1 atoms): 17 s on 8 vCPUs (AMD EPYC).", "RPBE points that settle a minimum, and its search for lower states, in the DFT code, 2 runs (65 atoms): 40 to 47 s each on one H100.", "RPBE points that settle a saddle, and its search for lower states, in the DFT code (65 atoms): 59 s on one H100."]}